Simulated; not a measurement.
{"formula": "CuV2O6", "space_group": "P-1", "property": "vacancy", "of": {"defect": "Cu vacancy", "charge": 0}, "method": {"name": "r²SCAN supercell, relaxed in a fixed cell", "program": "dft", "known_error": "In 25 pure metals the vacancy's energy was 0.3 eV from the measured one on average and up to 1.1 eV off, and five vacancies other than O's in compounds with a gap were 0.2 to 1.1 eV too low; no alloy or metallic compound was checked, and of magnetic compounds only two oxides, whose O vacancies were 0.3 and 0.9 eV too high."}, "notes": ["It is in a ferromagnetic supercell of 81 atoms that repeats every 10.4 Å.", "In the compound the chemical potential of Cu is at most its element's, and wherever it is lower, the vacancy costs less by as much.", "Only the neutral defect was calculated, though in a crystal with a gap a charged one may cost less.", "The remaining notes are on the crystal's structure and ground state.", "r²SCAN can choose the wrong magnetic order, or give one to a crystal that really has none."], "caution": "Some of these results are doubtful; see the notes after them.", "structure": {"cell": {"a": 3.592, "b": 4.904, "c": 6.68, "alpha": 77.59, "beta": 86.51, "gamma": 73.87}, "sites": [["Cu", "1a", 0, 0, 0], ["V", "2i", 0.2122, 0.5481, 0.681], ["O", "2i", 0.0808, 0.8652, 0.752], ["O", "2i", 0.2856, 0.2826, 0.8877], ["O", "2i", 0.2734, 0.4686, 0.3986]], "relaxed_in": "r²SCAN", "starting_structure": "a calculated one from the Materials Project"}, "values": {"formation_energy_with_its_atom_put_in_its_element_eV": 3.93, "the_same_with_no_atom_moved_eV": 5.47, "element_as": "fcc Cu (space group Fm-3m)", "change_of_net_moment_muB": -3.0}, "ground_state": {"method": "r²SCAN", "program": "dft", "energy_above_hull_meV_per_atom": 0, "magnetic_order": "ferromagnetic", "kind_of_order_is_decided_in_this_method": false}, "notes_on_the_results": {"notes": ["Relaxing moves the nearest atoms: 4 O by 0.19 to 0.32 Å outwards.", "The crystal's gap in r²SCAN is 1.35 eV, and the vacancy leaves 4.0 empty states in it, about 0.4 eV above the valence band.", "Many real oxides, nitrides and halides trap a hole on one or two anions beside a cation's vacancy, and a functional without exact exchange tends to spread it. So such a vacancy's empty levels may lie much deeper in the gap, and nothing here shows that it is a shallow acceptor.", "A learned potential (PET-OMat) gave DFT its first guess, and found no other low minimum by pushing the atoms around this vacancy. From the undistorted crystal, DFT reached the same energy. Three further starting structures for DFT had a new bond between two of the vacancy's anions. Those gave no clearly lower form. Also relaxed: the same site from a starting structure with bonded anions, 0.60 eV higher (its largest move is O's 1.02 Å and its shortest new contact is O–O at 1.37 Å); the same site from a starting structure with bonded anions, 0.63 eV higher (its largest move is O's 1.03 Å and its shortest new contact is O–O at 1.39 Å); the same site from a starting structure with bonded anions, 3.09 eV higher (its largest move is O's 1.29 Å, its shortest new contact is O–O at 1.20 Å and its highest filled level lies about 0.8 eV above the valence band).", "The remaining notes are on the crystal's structure and ground state.", "The magnetic order is undecided, since the lowest states are too close to rank with confidence.", "The gap depends on the order: in r²SCAN and on the same k-points, another state, with opposed spins and no net moment, has a gap that is 0.07 eV wider.", "Without a U, the gap in r²SCAN of a compound with moments on an open d shell can be several times too narrow."]}, "run_times": {"this_property": ["The learned potential PET-OMat, relaxations of a supercell with a vacancy (80 atoms, 1 defect position): 3.1 min on 16 vCPUs (Intel Xeon).", "r²SCAN relaxation in a fixed cell, 6 runs (8 k-points, spin-polarised): from 70 s (81 atoms, 5 steps) to 3.1 min (80 atoms, 11 steps) on 16 vCPUs (AMD EPYC), summing to 14 min.", "r²SCAN single point, 3 runs (spin-polarised): from 9 s (9 atoms, 243 k-points) to 88 s (80 atoms, 3×3×3 k-mesh) on 16 vCPUs (AMD EPYC), summing to 2.4 min.", "r²SCAN single point (9 atoms, 72 k-points, spin-polarised): 10 s on 4 vCPUs (AMD EPYC).", "Together these used 5.1 vCPU-hours.", "Its runs, timed or not, include those on the perfect crystal, but not any shared ones behind its element's energy."]}}